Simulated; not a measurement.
{"formula": "Mn2GaCrO6", "space_group": "P1", "property": "piezoelectric response", "method": {"name": "r²SCAN+U (U = 1.7 eV on Mn and 1 eV on Cr), from the Berry phases and stresses of strained cells, the Born charges and the vibrations at Γ, at 0 K, with those charges from Berry phases, and with the electronic permittivity in HSE06, in its magnetic order", "program": "dft", "known_error": "In our tests of r²SCAN on three crystals like wurtzite, d₃₃ was 2 to 20% from the measured one, and a soft crystal's coefficients, or those whose electrons' and atoms' parts largely cancel, can be much further off; none of those tests was on a magnet."}, "notes": ["Perturbation theory here doesn't take r²SCAN with spin, so the electronic permittivity, on which k² and g rest in part, is HSE06's. In our tests HSE06's electronic permittivity was 5% below the measured one in MnO, and 7 to 25% below PBEsol+U's in four oxides.", "The coefficients are the independent ones of one domain, in Voigt's notation, with x along a and y in the plane of a and b. e is for a held strain, and d for a free crystal. Both change sign in the inverted crystal.", "The remaining notes are on the crystal's structure and ground state.", "In our tests on oxides, the gap in r²SCAN with a U missed measured ones by 0.5 eV on average, and was about as often too wide as too narrow.", "r²SCAN+U can choose the wrong magnetic order, or give one to a crystal that really has none."], "caution": "The crystal's structure or ground state is in some doubt; see the notes after the results.", "values": {"largest_longitudinal_e_C_per_m2": 1.24, "largest_longitudinal_d_pC_per_N": 7.7, "largest_shear_d_pC_per_N": 13.8, "size_of_hydrostatic_d_pC_per_N": 3.4, "largest_longitudinal_g_mV_m_per_N": 57.2, "largest_thickness_coupling_k2_percent": 4.4, "largest_shear_thickness_coupling_k2_percent": 8.4, "largest_clamped_film_e31f_C_per_m2": 1.11, "largest_harvesting_figure_GPa": 9.7, "e_C_per_m2": {"e11": 0.01, "e12": -0.24, "e13": -0.06, "e14": 0.13, "e15": -0.33, "e16": 0.04, "e21": 0.31, "e22": -0.1, "e23": 0.26, "e24": -0.54, "e25": 0.0, "e26": -0.41, "e31": -0.67, "e32": -0.27, "e33": -0.46, "e34": 0.34, "e35": -0.15, "e36": 0.14}, "d_pC_per_N": {"d11": 0.4, "d12": -1.1, "d13": 0.0, "d14": 1.6, "d15": -3.3, "d16": 1.2, "d21": 2.1, "d22": -1.9, "d23": 1.5, "d24": -9.3, "d25": 0.0, "d26": -7.7, "d31": -2.4, "d32": 0.9, "d33": -1.3, "d34": 6.6, "d35": -1.3, "d36": 2.8}}, "structure": {"cell": {"a": 4.979, "b": 5.032, "c": 5.335, "alpha": 64.53, "beta": 62.24, "gamma": 61.12}, "sites": [["Mn", "1a", 0, 0, 0], ["Mn", "1a", 0.4931, 0.5001, 0.5108], ["Ga", "1a", 0.1933, 0.2104, 0.3911], ["Cr", "1a", 0.693, 0.7009, 0.9131], ["O", "1a", 0.097, 0.4226, 0.6952], ["O", "1a", 0.28, 0.9275, 0.1903], ["O", "1a", 0.4078, 0.8046, 0.6984], ["O", "1a", 0.5839, 0.308, 0.2033], ["O", "1a", 0.8065, 0.0842, 0.7201], ["O", "1a", 0.8879, 0.5874, 0.2214]], "relaxed_in": "r²SCAN+U (U = 1.7 eV on Mn and 1 eV on Cr)", "starting_structure": "a calculated one from the Alexandria database"}, "ground_state": {"method": "r²SCAN+U", "program": "dft", "energy_above_hull_meV_per_atom": 60, "magnetic_order": "antiferromagnetic"}, "notes_on_the_results": {"notes": ["Elastic constants, with the atoms free and no field: C₁₁ = 341, C₁₂ = 160, C₁₃ = 137, C₂₂ = 327, C₂₃ = 143, C₃₃ = 318, C₄₄ = 64.9, C₅₅ = 108 and C₆₆ = 50.3 GPa, among others.", "The longitudinal e is largest in size along (x, y, z) = (0.47, −0.59, 0.66), at −1.24 C/m². Of that, −0.14 comes from the electrons with the atoms held, and −1.10 from the atoms' shifts.", "A plate's most nearly longitudinal thickness vibration has a coupling k² of up to 4.4%, with the plate's normal along (x, y, z) = (0.47, −0.62, 0.63). Along it, the static permittivity with the cell held is 14.0, and the stiffness against stretching is 268 GPa. A shear thickness vibration's k² is up to 8.4%, with the normal along (x, y, z) = (−0.10, 0.97, −0.24). Its motion is along (x, y, z) = (0.43, 0.20, 0.88), with an e of 0.78 C/m² in size and a stiffness at zero field of 61.2 GPa. The static permittivity along that normal is 12.0.", "In a film that its substrate holds in the plane, the transverse coefficient e₃₁,f, which is the charge on its faces for a stretch in the plane, is up to 1.11 C/m² in size, with the film's normal along (x, y, z) = (0.36, −0.71, 0.61). With that normal, e₃₁,f is +1.11 C/m² for a stretch along (x, y, z) = (0.33, 0.70, 0.63), against +0.12 for one across that. Of the +1.11, +0.24 comes from the electrons with the atoms held, and +0.87 from the atoms' shifts, to which the vibration at 209 cm⁻¹ (43% Ga, 28% Mn and 22% O, by kinetic energy) gives +0.45. The harvesting figure e₃₁,f²/ε is up to 9.7 GPa, with the normal along (x, y, z) = (0.36, −0.72, 0.59), where the film's relative permittivity is 14.4.", "In size, the largest longitudinal d is 7.7 pC/N, along (x, y, z) = (0.46, −0.63, 0.62). The largest voltage coefficient g of a plate with electrodes on its faces, which is d over the free crystal's permittivity, both along its normal, is 57.2 mV m/N, along (x, y, z) = (0.48, −0.65, 0.58). The largest shear coefficient of any cut is 13.8 pC/N in size, with the field along (x, y, z) = (−0.08, 0.97, −0.22), and the shear in a plane that contains the field. The hydrostatic coefficient, which is the polarisation that an equal pressure on all sides gives, is 3.4 pC/N in size.", "For comparison, the crystal was relaxed again and calculated wholly in PBEsol, with a U of 2.8 eV on Cr and 3.9 eV on Mn. Its volume there is 0.2% larger. Its gap on the k-mesh is then 1.02 eV. That gives a largest longitudinal e of 1.13 C/m² and d of 7.0 pC/N. That relaxation, and any run in PBEsol with phonons or Berry phases, count in this record's times, but not in its values.", "The remaining notes are on the crystal's structure and ground state.", "In rougher runs, whose k-points may differ, another magnetic order lies only 2.8 meV per Mn or Cr atom above the one that is given, and has a gap in r²SCAN+U that is about 0.7 eV narrower."]}, "run_times": {"this_property": ["r²SCAN+U finite-difference Γ-point phonons with their ground state (20 atoms, 120 k-points, spin-polarised): 14 min on 16 vCPUs (AMD EPYC).", "r²SCAN+U single point with Berry-phase polarisation, 74 runs (20 atoms, spin-polarised): from 24 s to 96 s (both of those: 210 k-points) on 16 vCPUs, summing to 60 min.", "HSE06 single point (20 atoms, 48 k-points, spin-polarised): 5.8 min on 16 vCPUs (AMD EPYC).", "HSE06 DFPT permittivity and Born charges with their ground state (20 atoms, 48 k-points, further k-points of its own for the field's response, spin-polarised): 9.5 min on 32 vCPUs (Intel Xeon).", "PBEsol+U single point, 4 runs (20 atoms, spin-polarised): from 18 s (24 k-points, light settings) to 36 s (48 k-points) on 4 vCPUs (Intel Xeon), summing to 1.7 min.", "PBEsol+U single point (20 atoms, 200 k-points, spin-polarised): 19 s on 16 vCPUs (AMD EPYC).", "PBEsol+U search for the lowest filling of the orbitals, 2 runs (20 atoms, 18 k-points, spin-polarised, light settings): 18 to 19 s each on 4 vCPUs (Intel Xeon).", "PBEsol+U relaxation (20 atoms, 48 k-points, spin-polarised, 8 steps): 26 s on 16 vCPUs (AMD EPYC).", "PBEsol+U single point with band energies, 3 runs (20 atoms, 200 k-points, spin-polarised): from 24 s (bands at 60 k-points) to 48 s (bands at 15 k-points) on 16 vCPUs, summing to 2.0 min.", "PBEsol+U DFPT Γ-point phonons, permittivity and Born charges with their ground state (20 atoms, 120 k-points, further k-points of its own for the field's response, spin-polarised): 3.1 min on 16 vCPUs (AMD EPYC).", "PBEsol+U single point with Berry-phase polarisation, 13 runs (20 atoms, 210 k-points, spin-polarised): 16 to 27 s each on 16 vCPUs (AMD EPYC), summing to 4.6 min.", "Together these used 29 vCPU-hours."]}}